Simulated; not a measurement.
{"formula": "LiCa2TcN4", "space_group": "Pmn2_1", "property": "band gap", "method": {"name": "HSE06, without phonons or spin–orbit coupling, but for the values that name the coupling", "program": "dft", "known_error": "In our tests on 150 semiconductors to which it gave 1 to 4 eV, HSE06 missed the measured gap by 0.3 eV on average, and was up to about 1 eV too narrow in ionic ones."}, "notes": ["HSE06's band edges were sought on its k-mesh, at points where the ground state's bands lie at or near their edges, and where its own levels pointed to a narrower gap. So a place that symmetry doesn't fix is usually taken from those bands, and is only rough.", "Coordinates of k are in the reciprocal axes of the conventional cell."], "values": {"band_gap_eV": 3.24, "gap_type": "indirect", "valence_top_at": "near k = (0.27, 0.49, 0)", "conduction_bottom_at": "zone-boundary point k = (0.5, 0.5, 0.5)", "least_direct_gap_eV": 3.4, "least_direct_gap_at": "near k = (0.5, 0.4, 0.39)", "band_gap_with_spin_orbit_eV": 3.23}, "structure": {"cell": {"a": 7.635, "b": 6.232, "c": 5.162}, "sites": [["Li", "2a", 0, 0.1406, 0], ["Ca", "4b", 0.2443, 0.3088, 0.4673], ["Tc", "2a", 0, 0.8312, 0.511], ["N", "2a", 0, 0.0999, 0.3833], ["N", "2a", 0, 0.8528, 0.8539], ["N", "4b", 0.2021, 0.6872, 0.4365]], "relaxed_in": "r²SCAN", "starting_structure": "a calculated one from the Alexandria database"}, "ground_state": {"method": "r²SCAN", "program": "dft", "energy_above_hull_meV_per_atom": 0, "band_gap_eV": 2.51, "magnetic_order": "none"}, "notes_on_the_results": {"notes": ["The gap with spin–orbit coupling is HSE06's, less the 0.01 eV that the coupling takes from the gap in r²SCAN on this structure."]}, "run_times": {"this_property": ["HSE06 single point with band energies (16 atoms, 54 k-points, bands at 9 k-points): 82 s on 16 vCPUs (Intel Xeon).", "r²SCAN+SOC single point with band energies (16 atoms, 54 k-points, with a search for the band edges over many further k-points): 61 s on 16 vCPUs (Intel Xeon).", "Together these used 38 vCPU-minutes.", "Of these, the runs added for a study of the band edges with spin–orbit coupling (methods run: r²SCAN+SOC) used 16 vCPU-minutes.", "A calculation may also rest on runs that weren't added for it."]}}